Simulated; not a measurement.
{"material": "rutile TiO₂ with 2 Gd for Ti and 1 O vacancy in 8 formula units, in the lowest arrangement found, stress-free", "wanted": "its energy against competing phases", "series": ["rutile TiO₂ with 2 M for Ti and 1 O vacancy in 8 formula units, in the lowest arrangement found, stress-free: M changes", "rutile TiO₂ with n times 2 Gd for Ti and 1 O vacancy, in the lowest arrangement found, stress-free: the share changes"], "method": "Plane-wave PAW DFT in VASP 6.6.1 (a patched build, r10 and r13), at 0 K and without spin, in a neutral periodic cell, Ti₆Gd₂O₁₅. It has a cutoff of 600 eV, mostly the GW potentials, a correction for Pulay stress, and 16 k-points, moved a quarter of a step off Γ. The 4f shell of Gd is held in the core. The learned potential PET-MAD relaxed all 16 distinct arrangements of the added and missing atoms. It then searched for distortions from 190 shaken starts, and PBEsol relaxed its lowest minimum. The arrangements had two searches, of which the second and longer favoured symmetric ones, and replaced the first only if PBEsol put it 3 meV per formula unit lower. As the cell repeats, its added Gd atoms form endless sheets of sites under 4.7 Å apart. Each functional relaxed the atoms and the lattice itself, and went on downhill wherever a vibration at Γ was unstable, alone or with a strain, whose stiffness was taken from the learned potential. So only distortions with this cell's period were tried. Each other phase has its own search and relaxations, in a cell and on a k-mesh of its own. The α-PbO₂-type and brookite cells had no test of their vibrations in DFT. Since the functionals then had different forms of the anatase cell, r²SCAN+rVV10, PBEsol and the LDA each relaxed another functional's form too. That gave no minimum of this phase over 0.5 meV per formula unit below the one that each functional already had, which may be such a form itself. Since the functionals then had different forms of the α-PbO₂-type cell, r²SCAN+rVV10, PBEsol and the LDA each relaxed another functional's form too. That gave no minimum of this phase over 0.5 meV per formula unit below the one that each functional already had, which may be such a form itself. HSE06's energies are for the r²SCAN+rVV10 structures, as PBEsol's on a fine k-mesh plus the hybrid's change from it on a coarse one.", "definitions": "A formula unit is that of the undoped host, TiO₂, with its share of any added or missing atoms. Energies have no zero-point or thermal part, and no surfaces. A cell's framework is the bonds of the cations on Ti's sites, up to 1.3 times each one's mean length. The cell counts as its phase while it keeps most of the ideal framework's bonds, gains few others, and keeps roughly its shape, so it may be tilted, distorted, or rebuilt around a dopant. Coordinations are Hoppe's effective ones.", "known_errors": ["Against measurements, where the first method is judged by marks that were set beforehand.", "The enthalpy from undoped rutile to anatase, brookite and α-PbO₂-type TiO₂, in r²SCAN+rVV10, PBEsol, the LDA and HSE06: 3 changes are off by 169%, 287%, 240% and 305% of their mean size (mark 50%); the sign is right in 0, 0, 0 and 0 of 3 (mark 100%). That misses.", "Every method here puts undoped anatase, brookite and α-PbO₂-type TiO₂ below rutile, though all three are measured to lie above it.", "In four cases, finer k-meshes moved these energies by up to 1.5 meV per formula unit (6% of that difference), and HSE06's by up to 4 meV (1% of that one).", "A doped cell is one arrangement, and not an average over them. So the arrangement, and the cell's shape, can decide the sign of a change, and of a trend with the share.", "The learned potential slightly favours polar forms. Of the first 135 cells that were searched again from another seed, two ended lower, by 1 and 4 meV per formula unit. "], "doubts": ["Some of these results are doubtful; see the notes after them."], "the anatase phase's energy over the rutile one's, in meV per formula unit": {"r²SCAN+rVV10": -130.7, "PBEsol": -112.0, "LDA": -131.2, "methods_agree_on_the_sign": "yes"}, "the α-PbO₂-type phase's energy over the rutile one's, in meV per formula unit": {"r²SCAN+rVV10": -149.0, "PBEsol": -117.7, "LDA": -159.8, "HSE06": -92.1, "methods_agree_on_the_sign": "yes"}, "the brookite phase's energy over the rutile one's, in meV per formula unit": {"r²SCAN+rVV10": -186.1, "PBEsol": -171.4, "LDA": -199.5, "HSE06": -151.8, "methods_agree_on_the_sign": "yes"}, "changes": {"from": "rutile TiO₂, stress-free", "the anatase phase's energy over the rutile one's, in meV per formula unit": {"r²SCAN+rVV10": -126.4, "PBEsol": -49.2, "LDA": -96.6, "methods_agree_on_the_sign": "yes"}, "the α-PbO₂-type phase's energy over the rutile one's, in meV per formula unit": {"r²SCAN+rVV10": -122.4, "PBEsol": -95.3, "LDA": -131.3, "HSE06": -85.9, "methods_agree_on_the_sign": "yes"}, "the brookite phase's energy over the rutile one's, in meV per formula unit": {"r²SCAN+rVV10": -170.4, "PBEsol": -130.1, "LDA": -168.1, "HSE06": -111.0, "methods_agree_on_the_sign": "yes"}}, "each_phase_in_r²SCAN+rVV10": {"rutile": {"space_group": "C2", "a_b_c_A": [4.767, 4.767, 3.158], "volume_per_formula_unit_A3": 35.63, "mean_bond_A_and_coordination": {"Ti": [1.902, 4.8], "Gd": [2.266, 5.9]}, "framework's_bonds": {"ideal": 45, "lost": 1, "new": 0}, "largest_shift_from_an_ideal_site_A": 0.46, "HSE06_gap_eV": 4.19}, "anatase": {"space_group": "P1", "a_b_c_A": [3.552, 3.587, 10.758], "volume_per_formula_unit_A3": 33.88, "mean_bond_A_and_coordination": {"Ti": [1.889, 4.7], "Gd": [2.356, 7.3]}, "framework's_bonds": {"ideal": 45, "lost": 4, "new": 6}, "largest_shift_from_an_ideal_site_A": 1.51, "HSE06_gap_eV": 4.56}, "α-PbO₂-type": {"space_group": "P1", "a_b_c_A": [4.724, 5.466, 5.133], "volume_per_formula_unit_A3": 33.01, "mean_bond_A_and_coordination": {"Ti": [1.912, 5.0], "Gd": [2.334, 6.9]}, "framework's_bonds": {"ideal": 45, "lost": 1, "new": 5}, "largest_shift_from_an_ideal_site_A": 0.99, "HSE06_gap_eV": 4.6}, "brookite": {"space_group": "P-1", "a_b_c_A": [10.307, 5.245, 5.036], "volume_per_formula_unit_A3": 33.67, "mean_bond_A_and_coordination": {"Ti": [1.915, 5.0], "Gd": [2.319, 6.9]}, "framework's_bonds": {"ideal": 45, "lost": 1, "new": 6}, "largest_shift_from_an_ideal_site_A": 1.14, "HSE06_gap_eV": 4.27}}, "notes_on_the_results": {"doubts": ["The anatase cell ends in another form in r²SCAN+rVV10 than in PBEsol and the LDA, so their values are for different structures, in which some distances differ by about 0.6 Å or more, even at one volume.", "From one start PBEsol relaxed the anatase cell into another structure, 156 meV per formula unit lower.", "From some starts the learned potential relaxed the anatase cell into another structure, which it put about 118 meV per formula unit lower, so that cell is probably only metastable.", "The anatase cell may be better seen as another phase, since in PBEsol and the LDA 1 of its Ti's octahedra has twisted into a trigonal prism.", "The anatase cell is partly rebuilt, since in r²SCAN+rVV10 its framework has 6 bonds that the ideal phase lacks.", "The anatase cell is partly rebuilt, since in PBEsol its framework has 4 bonds that the ideal phase lacks.", "The anatase cell is partly rebuilt, since in the LDA its framework has 5 bonds that the ideal phase lacks.", "The anatase cell is at the edge of what counts as that phase, since in r²SCAN+rVV10 its bonds or its shape have changed by more than the search itself allowed.", "The α-PbO₂-type cell ends in another form in the LDA than in r²SCAN+rVV10 and PBEsol, so their values are for different structures, in which some distances differ by about 0.9 Å or more, even at one volume.", "From some starts the learned potential relaxed the α-PbO₂-type cell into another structure, which it put about 92 meV per formula unit lower, so that cell is probably only metastable.", "The α-PbO₂-type cell is partly rebuilt, since in r²SCAN+rVV10 and PBEsol its framework has 5 bonds that the ideal phase lacks.", "The α-PbO₂-type cell is partly rebuilt, since in the LDA its framework has 4 bonds that the ideal phase lacks.", "The brookite cell is partly rebuilt, since its framework has 6 bonds that the ideal phase lacks.", "The brookite cell is at the edge of what counts as that phase, since in r²SCAN+rVV10 and the LDA its bonds or its shape have changed by more than the search itself allowed."]}, "run_times": ["a search with the learned potential PET-MAD, 4 runs (23 atoms): 110 to 202 s each on 16 vCPUs (AMD EPYC).", "a search with the learned potential PET-MAD, 4 runs (23 atoms): 164 to 293 s each on 32 vCPUs (AMD EPYC, Intel Xeon).", "PBEsol relaxation in VASP, 13 runs (23 atoms): 84 to 1,213 s each on 16 vCPUs (AMD EPYC, Intel Xeon).", "PBEsol forces on displaced atoms in VASP, 9 runs (23 atoms): 811 to 1,431 s each on 16 vCPUs (AMD EPYC).", "r²SCAN+rVV10 relaxation in VASP, 11 runs (23 atoms): 304 to 1,315 s each on 16 vCPUs (AMD EPYC, Intel Xeon).", "PBEsol permittivity and Born charges by perturbation theory in VASP, 3 runs (23 atoms): 508 to 1,568 s each on 16 vCPUs (AMD EPYC, Intel Xeon).", "r²SCAN+rVV10 forces on displaced atoms in VASP, 22 runs (23 atoms): 405 to 1,336 s each on 16 vCPUs (AMD EPYC, Intel Xeon).", "LDA relaxation in VASP, 7 runs (23 atoms): 85 to 633 s each on 16 vCPUs (AMD EPYC, Intel Xeon).", "LDA forces on displaced atoms in VASP, 9 runs (23 atoms): 114 to 1,273 s each on 16 vCPUs (AMD EPYC, Intel Xeon).", "r²SCAN+rVV10 relaxation under constant forces in VASP (23 atoms): 1,138 s on 16 vCPUs (Intel Xeon).", "r²SCAN+rVV10 levels on a fine mesh in VASP (23 atoms): 428 s on 16 vCPUs (Intel Xeon).", "PBEsol relaxation under constant forces in VASP (23 atoms): 406 s on 16 vCPUs (AMD EPYC).", "PBEsol levels on a fine mesh in VASP, 5 runs (23 atoms): 240 to 396 s each on 16 vCPUs (AMD EPYC).", "LDA permittivity and Born charges by perturbation theory in VASP (23 atoms): 1,105 s on 16 vCPUs (Intel Xeon).", "LDA relaxation under constant forces in VASP (23 atoms): 337 s on 16 vCPUs (AMD EPYC).", "LDA levels on a fine mesh in VASP (23 atoms): 247 s on 16 vCPUs (AMD EPYC).", "HSE06 single point in VASP, 4 runs (23 atoms): 695 to 728 s each on 32 vCPUs (AMD EPYC).", "dielectric-dependent hybrid single point in VASP (23 atoms): 570 s on 32 vCPUs (Intel Xeon).", "a relaxation with the learned potential PET-MAD, 2 runs (23 atoms): 41 to 52 s each on 8 vCPUs (Intel Xeon)."]}